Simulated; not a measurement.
{"formula": "Sr2Rh4Bi3", "space_group": "Cmce", "property": "electric field gradients and quadrupole couplings", "method": {"name": "r²SCAN", "program": "dft", "known_error": "In our tests on 74 crystals, 83 quadrupole couplings of various elements lay typically 10% from the measured ones, and within 25% four times in five, though small ones can be far off."}, "notes": ["The gradients are for atoms at rest. Vzz is the tensor's principal value of largest size. A coupling is the size of eQVzz/h, for the isotope's tabulated quadrupole moment Q (Stone, IAEA, INDC(NDS)-0833, 2021, and for Bi arXiv:2503.19488). A site's number counts its element's sites in the structure's order. The gradients are calculated with harder PAW data than usual, which can change the gradients at elements other than Bi by about a tenth.", "Spin–orbit coupling is left out, which can move the gradients at and beside Bi. In our tests it moved some heavy elements' by next to nothing, and Bi's in Bi₂Se₃ by over half."], "caution": "Some of these results are doubtful; see the notes after them.", "values": {"sites": {"Sr": {"Vzz_1e21_V_per_m2": 4.09, "asymmetry": 0.17, "isotope": "87Sr", "quadrupole_coupling_size_MHz": 30.2, "highest_NQR_line_MHz": 5.02}, "Rh1": {"Vzz_1e21_V_per_m2": 5.13, "asymmetry": 0.11}, "Rh2": {"Vzz_1e21_V_per_m2": 1.88, "asymmetry": 0.88}, "Bi1": {"Vzz_1e21_V_per_m2": 14.1, "asymmetry": 0.96, "Vzz_axis": "at 85° to its shortest bond (to Rh)", "isotope": "209Bi", "quadrupole_coupling_size_MHz": 144, "highest_NQR_line_MHz": 22.0}, "Bi2": {"Vzz_1e21_V_per_m2": 33.3, "asymmetry": 0.96, "Vzz_axis": "at 90° to its shortest bond (to Rh)", "isotope": "209Bi", "quadrupole_coupling_size_MHz": 340, "highest_NQR_line_MHz": 52.2}}}, "structure": {"cell": {"a": 6.412, "b": 16.563, "c": 7.533}, "sites": [["Sr", "8f", 0, 0.1, 0.4183], ["Rh", "8e", 0.25, 0.4259, 0.25], ["Rh", "8f", 0, 0.17, 0.0134], ["Bi", "4a", 0, 0, 0], ["Bi", "8e", 0.25, 0.262, 0.25]], "relaxed_in": "r²SCAN", "starting_structure": "a calculated one from the Alexandria database"}, "ground_state": {"method": "r²SCAN", "program": "dft", "energy_above_hull_meV_per_atom": 78, "magnetic_order": "none"}, "notes_on_the_results": {"notes": ["By Löwdin's projections, Bi1's p orbital along the axis of Vzz holds 1.11 electrons, and the two across it 1.14 each on average; Bi2's p orbital along the axis of Vzz holds 0.95 electrons, and the two across it 1.11 each on average. These counts move charge from anions to cations, so they compare only between sites with like neighbours, and to about 0.03 electron. In our tests an imbalance of under 0.2 electron followed the gradient poorly.", "At Sr, Rh1 and Rh2, a coarser mesh of k-points may change the gradient by up to a quarter, or by 0.04 × 10²¹ V/m² where it is small.", "Where the asymmetry is near 1, Vzz's sign and axis say little."]}, "run_times": {"this_property": ["r²SCAN single point with electric field gradients, 2 runs (18 atoms, 800 eV cutoff): 56 s (216 k-points) and 1.7 min (480 k-points) on 16 vCPUs (Intel Xeon).", "r²SCAN single point (18 atoms, 216 k-points): 31 s on 16 vCPUs (Intel Xeon).", "Together these used 51 vCPU-minutes."]}}